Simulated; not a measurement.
{"formula": "KMgVO4", "space_group": "R-3", "property": "spin–orbit splittings at the band edges", "method": {"name": "r²SCAN with spin–orbit coupling", "program": "dft", "known_error": "In our tests on 11 semiconductors with no atom heavier than tellurium, r²SCAN's split-off energies were typically 5% under the measured ones (in Carrier and Wei, arXiv:cond-mat/0403409), while its gaps are usually too narrow, and its spin splittings have had only one test against measurement (Sakano et al., arXiv:1205.3005)."}, "notes": ["The bands, and so the gap, were made self-consistent with spin–orbit coupling, with no atom moved.", "The crystal has an inversion, which with time reversal keeps every level twofold, so no band's spins are split.", "Coordinates of k are in the reciprocal axes of the conventional cell.", "The remaining notes are on the crystal's structure and ground state.", "In a chromate or an alkali metal's vanadate, the gap in r²SCAN can be too wide, as four were by 15 to 23% in our tests."], "structure": {"cell": {"a": 5.081, "c": 28.534}, "sites": [["K", "6c", 0, 0, 0.2132], ["Mg", "6c", 0, 0, 0.3359], ["V", "6c", 0, 0, 0.0605], ["O", "6c", 0, 0, 0.1194], ["O", "18f", 0.0065, 0.3482, 0.6254]], "relaxed_in": "r²SCAN", "starting_structure": "a guess, made by putting other elements into another crystal's structure, and relaxing or resizing it with learned potentials"}, "values": {"r²SCAN_gap_without_the_coupling_eV": 4.18, "r²SCAN_gap_with_the_coupling_eV": 4.17, "valence_top_at": "near k = (0.42, −0.21, 1.13)", "conduction_bottom_at": "near k = (0.33, 0.28, 0.39)", "valence_spin_splitting_meV": 0, "valence_spin_splitting_coefficient_α_eV_Å": 0, "conduction_spin_splitting_meV": 0, "conduction_spin_splitting_coefficient_α_eV_Å": 0}, "ground_state": {"method": "r²SCAN", "program": "dft", "energy_above_hull_meV_per_atom": 0, "magnetic_order": "none"}, "notes_on_the_results": {"notes": ["Without the coupling, neither edge is a threefold level that lies clear of the other bands, so no split-off energy is given."]}, "run_times": {"this_property": ["r²SCAN+SOC single point with band energies (14 atoms, 49 k-points, with a search for the band edges over many further k-points): 13 s on 16 vCPUs (Intel Xeon)."]}}